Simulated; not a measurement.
{"formula": "C17H17NO4Zn", "space_group": "C2", "property": "point defect", "of": {"defect": "Zn vacancy"}, "method": {"name": "r²SCAN+rVV10 supercell at one k-point, searched from several starting structures in PBEsol, corrected for its size, and set against HSE06's band edges", "program": "VASP 6.6.1, with our DFT code for the band edges and the permittivity, and pydefect 0.10.1 for the correction"}, "notes": ["Charges from +2 to −2 were calculated, in a supercell of 160 atoms whose images lie 9.7 Å apart. There, at one mean-value k-point, away from Γ, VASP relaxed eleven defect structures with PBEsol, and then, with r²SCAN+rVV10, the best at each charge that the defect held. A relaxation stops, often at its first step in the second functional, once it is predicted to gain under 4 meV more in the first or 8 meV in the second, and that gain is counted. One that runs out of steps may have up to 50 meV left. The size correction (after Kumagai and Oba) uses a static permittivity of 3.2 to 3.5 by axis.", "Only the nearest neighbours are listed, so longer bonds may be left out.", "The remaining notes are on the crystal's structure and ground state.", "The gap in r²SCAN+rVV10 is typically 20 to 30% too narrow, by our tests."], "caution": "Some of these results are doubtful; see the notes after them.", "structure": {"cell": {"a": 32.761, "b": 6.404, "c": 7.316, "beta": 90.54}, "sites": [["N", "4c", 0.1713, -0.0063, 0.1531], ["H", "4c", -0.0089, 0.7253, 0.2815], ["H", "4c", 0.0201, 0.0431, 0.1388], ["H", "4c", 0.0181, 0.3895, 0.7997], ["H", "4c", 0.0361, 0.064, 0.634], ["H", "4c", 0.038, 0.46, 0.4181], ["H", "4c", 0.072, 0.5922, 0.9595], ["H", "4c", 0.0937, 0.0997, 0.1354], ["H", "4c", 0.1065, 0.9314, 0.6452], ["H", "4c", 0.1123, 0.515, 0.4131], ["H", "4c", 0.1435, 0.4611, 0.9633], ["H", "4c", 0.1456, 0.813, 0.9369], ["H", "4c", 0.1568, 0.1338, 0.1605], ["H", "4c", 0.1623, 0.9002, 0.422], ["H", "4c", 0.17, 0.6964, 0.2669], ["H", "4c", 0.1818, 0.0299, 0.695], ["H", "4c", 0.1941, 0.2114, 0.8677], ["H", "4c", 0.2026, 0.5557, 0.514], ["Zn", "4c", 0.2328, 0.0557, 0.2352], ["C", "4c", 0.0239, 0.7485, 0.279], ["C", "4c", 0.0401, 0.927, 0.1997], ["C", "4c", 0.0494, 0.3346, 0.7994], ["C", "4c", 0.0501, 0.6005, 0.3557], ["C", "4c", 0.0593, 0.1509, 0.7083], ["C", "4c", 0.0821, 0.9585, 0.198], ["C", "4c", 0.0796, 0.4479, 0.8897], ["C", "4c", 0.0921, 0.6313, 0.3529], ["C", "4c", 0.0992, 0.0775, 0.7128], ["C", "4c", 0.1085, 0.8112, 0.2742], ["C", "4c", 0.1196, 0.3744, 0.8926], ["C", "4c", 0.1297, 0.187, 0.8067], ["C", "4c", 0.1541, 0.8453, 0.2847], ["C", "4c", 0.1716, 0.0945, 0.8252], ["C", "4c", 0.1718, 0.9145, 0.9654], ["C", "4c", 0.2106, 0.7873, 0.9394], ["C", "4c", 0.2212, 0.4267, 0.4618], ["O", "4c", 0.207, 0.3258, 0.3283], ["O", "4c", 0.2103, 0.6599, 0.8086], ["O", "4c", 0.2409, 0.8207, 0.0415], ["O", "4c", 0.2451, 0.8898, 0.4597]], "relaxed_in": "r²SCAN+rVV10", "starting_structure": "a measured one from the Crystallography Open Database"}, "values": {"stable_charges": null, "transition_levels": null, "formation_energy_with_fermi_level_at_valence_band_top_eV": null, "formation_energy_with_fermi_level_in_mid_gap_eV": null}, "ground_state": {"method": "r²SCAN+rVV10", "program": "our DFT code", "energy_above_hull_meV_per_atom": 150, "magnetic_order": "none"}, "notes_on_the_results": {"notes": ["The band edges are HSE06's, by our DFT code, 5.1 eV apart. Aligned by the mean electrostatic potential, HSE06's valence-band top lies 0.84 eV below r²SCAN+rVV10's, and its conduction-band bottom 0.41 eV above r²SCAN+rVV10's, whose gap is 3.90 eV with the supercell's settings. Unless it is said below, a deep level stays put while those edges move, so its depth changes by that edge's shift.", "The defect's levels aren't settled, since at a charge of −1 a run didn't finish or didn't settle, and at a charge of +2 and 0 the whole cell rearranged. Started from the same rearrangement, the perfect supercell gains nothing that matters in PBEsol, so the rearrangement is the defect's own, and reaches too far for this cell.", "The study goes on without counting those runs of the defect, so none of the numbers below is settled. That leaves no calculated state at a charge of +2 and 0, though one there may be stable. It may lie far lower, so any formation energy below may be far too high, and any charge beyond those that were calculated is a guess. As the Fermi level rises through the gap, the defect's charge goes from 0 to −1, then −2. (0/−1) isn't settled: at a charge of 0, a state that holds its hole may be missing. (−1/−2) lies 3.14 eV above the valence-band top and 2.01 eV below the conduction-band bottom. It isn't known whether the defect can turn positive.", "At a charge of −1, with one unpaired electron and 45% of the atoms' spin on one N, one H atom nearby moves 1.0 Å towards the site, and then has 1 N at 1.04 Å, while 4 other H atoms move 0.6 to 0.9 Å. At a charge of −2, one H atom nearby moves 1.2 Å towards the site, and then has 1 N at 1.02 Å, while 3 other H atoms move 0.6 to 0.8 Å.", "Formation energy, not settled: 4.04 eV with the Fermi level in mid-gap (6.37 eV or less at the valence-band top and −0.54 eV at the conduction-band bottom), with a chemical potential, counted from the element at 0 K, of −0.77 eV for Zn, in equilibrium with elemental C, solid CH₄ from the Materials Project, solid H₂O from the Materials Project, solid ZnO from the Materials Project and solid NH₃·H₂O. By these energies the crystal can't form from H₂, N₂ and O₂ at 1000 K and 1 bar (−0.71 eV for H, −1.03 eV for N and −1.10 eV for O), so, of the growths that its competing phases allow, the one that needs the least of those gases is taken, whether or not it is the best. Where the energy is below zero, the defect would form until it had moved the Fermi level. These energies put the crystal 150 meV per atom above its competing phases of other formulas, so it is taken as level with them, which narrows the chemical potentials' range or fixes them.", "At a charge of −2 the defect can capture a hole from the valence-band top, which frees 3.14 eV. Its luminescence isn't settled, since its levels aren't, so these numbers are only for information. The atoms then move, by 5.9 amu^½ Å in mass-weighted distance, and give 0.57 eV to phonons, so the emission peaks at 2.57 eV. Of that relaxation, 0.12 eV is the correction for the cell's size, mostly for the ions' polarisation beyond it. The motion and its forces are only those within the cell. By the forces that set off that motion, the phonons' mean energy is 65 meV, and so the Huang–Rhys factor is 8.7. That makes the band 0.45 eV wide at half its height in the cold, and 0.49 eV at 300 K. The two states' parabolas cross 2.9 eV up, which is the classical barrier to capture without light. Any error in HSE06's gap passes into these energies.", "At a charge of +2, 0 and −1 at least one starting structure didn't settle, or rearranged the whole cell, and is left out.", "These further numbers aren't settled. A state at a charge of 0 isn't counted, since the whole cell rearranged. A state at a charge of +2 isn't counted, since the whole cell rearranged, and some of the charge is in a band. If they are counted, then by r²SCAN+rVV10's own states, at +2, 0, −1 and −2, (0/−2) lies 1.83 eV below the conduction-band bottom, the metastable (0/−1) lies 1.64 eV below the conduction-band bottom and the uncounted state at a charge of +2 misses being stable by 1.39 eV. A carrier in a wide orbital is counted from its band edge there, and moves with it from r²SCAN to HSE06. The energy of so spread a hole depends on the cell. At its one k-point, the perfect crystal's highest filled level lies 0.08 eV below the valence-band top. The formation energy in mid-gap is then 3.12 eV, under the conditions of growth that favour the defect most.", "The remaining notes are on the crystal's structure and ground state.", "Its volume ends 6% smaller than in the measured structure from which it began. The calculation leaves out thermal and zero-point expansion."], "on_the_method": {"known_error": "This sort of defect wasn't checked systematically, but donors' levels deeper than 0.1 eV were 0.4 eV from measured ones on average, and anion vacancies' 0.6 eV; formation energies were 0.5 eV off for Schottky and Frenkel pairs, nearly all in halides, and a like calculation of neutral oxygen vacancies was 0.8 eV off."}}, "run_times": {"this_property": ["Our DFT code, r²SCAN single point, 2 runs (80 atoms): 13 s (20 k-points) and 25 s (60 k-points) on 16 vCPUs (AMD EPYC).", "Our DFT code, r²SCAN single point with band energies, 3 runs (80 atoms): from 18 s (20 k-points, bands at 10 k-points) to 29 s (20 k-points, bands at 37 k-points) on 16 vCPUs, summing to 71 s.", "Our DFT code, HSE06 single point with band energies (80 atoms, 9 k-points, bands at 2 k-points): 5.7 min on 16 vCPUs (Intel Xeon).", "Our DFT code, r²SCAN DFPT Γ-point phonons, permittivity and Born charges with their ground state (80 atoms, 20 k-points, further k-points of its own for the field's response): 20 min on 16 vCPUs (Intel Xeon).", "pydefect, finite-size charge corrections, 12 runs: 2 to 4 s each on 4 vCPUs, summing to 34 s.", "Its runs, timed or not, include those on the perfect crystal, and any on an element, but not those behind its hull of competing phases."]}}